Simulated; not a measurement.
{"formula": "CaMn2O6", "space_group": "C2/m", "property": "electronic permittivity and Born charges", "method": {"name": "HSE06 perturbation theory, with the ions held, on the structure from r²SCAN+U (U = 1.7 eV on Mn), in its magnetic order", "program": "dft", "known_error": "In our tests of HSE06 on 15 magnetic insulators, beside four in which it gave no value or didn't finish, the electronic permittivity was typically 6% from the measured one, and no crystal's mean error was much over 10%, except in two compounds of Eu, whose values were 20 and 51% too high."}, "notes": ["The indices and the reflectance, at normal incidence, hold well below the gap and above the vibrations, and the polarisability is by Clausius and Mossotti's relation. A single permittivity is a mean over directions, and the single index and the reflectance follow from the mean electronic permittivity. The principal indices are listed lowest first, and the birefringence is their spread.", "Tensors have x along a and y in the plane of a and b, and a Born tensor is that of the atom at its site's listed position, with a row for each direction of the field. An element's sites are numbered in the structure's order.", "The structure's stability wasn't tested in HSE06.", "The remaining notes are on the crystal's structure and ground state.", "In our tests on oxides, the gap in r²SCAN with a U missed measured ones by 0.5 eV on average, and was about as often too wide as too narrow.", "r²SCAN+U can choose the wrong magnetic order, or give one to a crystal that really has none."], "caution": "Some of these results are doubtful; see the notes after them.", "values": {"electronic_permittivity": 7.4, "refractive_index": 2.72, "principal_refractive_indices": [1.881, 2.414, 3.582], "birefringence": 1.701, "reflectance_below_the_gap": 0.214, "electronic_polarisability_Å3_per_formula_unit": 17.2, "electronic_permittivity_tensor": [[12.2, 0, -2.41], [0, 5.83, 0], [-2.41, 0, 4.21]], "born_charges_e": [{"site": "Ca", "mean": 2.79, "tensor": [[1.63, 0, -2.54], [0, 2.3, 0], [0.17, 0, 4.44]]}, {"site": "Mn", "mean": 3.2, "tensor": [[4.19, 0, 5.83], [0, 5.93, 0], [-0.25, 0, -0.53]]}, {"site": "O1", "mean": -1.72, "tensor": [[-0.77, 0, -0.39], [0, -3.37, 0], [0.37, 0, -1.02]]}, {"site": "O2", "mean": -1.44, "tensor": [[-2.12, -0.4, -2.09], [0.57, -1.86, -0.55], [-0.1, 0.01, -0.33]]}]}, "structure": {"cell": {"a": 4.717, "b": 8.885, "c": 5.057, "beta": 90.49}, "sites": [["Ca", "2a", 0, 0, 0], ["Mn", "4h", 0, 0.3445, 0.5], ["O", "4i", 0.387, 0, 0.7169], ["O", "8j", 0.1573, 0.1782, 0.315]], "relaxed_in": "r²SCAN+U (U = 1.7 eV on Mn)", "starting_structure": "a calculated one from the Open Quantum Materials Database"}, "ground_state": {"method": "r²SCAN+U", "program": "dft", "energy_above_hull_meV_per_atom": 176, "magnetic_order": "antiferromagnetic", "kind_of_order_is_decided_in_this_method": false}, "notes_on_the_results": {"notes": ["For one entry of the Born tensor of the site Mn, r²SCAN+U gives 3.42 e and HSE06 gives 5.83 e. So large a difference is rare in our runs, and either calculation's Born charges may be far off, as may any figure that rests on them.", "Where the gap without exact exchange is narrow or closed, as it is here, HSE06's electronic permittivity can be far off.", "The remaining notes are on the crystal's structure and ground state.", "The crystal's relaxation began in space group P-31m with 9 atoms in the primitive cell, and didn't keep that symmetry.", "The magnetic order is undecided, since the states that were compared may fill their orbitals differently.", "Against the structure on which the magnetic orders were first compared, the lowest one's relaxation strains the crystal by up to 4.7% and shifts atoms by up to 0.19 Å."]}, "run_times": {"this_property": ["HSE06 single point (18 atoms, 48 k-points, spin-polarised): 49 s on 16 vCPUs (Intel Xeon).", "HSE06 DFPT permittivity and Born charges with their ground state (18 atoms, 48 k-points, further k-points of its own for the field's response, spin-polarised): 11 min on 32 vCPUs (Intel Xeon).", "Together these used 6.2 vCPU-hours."]}}